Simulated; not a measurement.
{"formula": "WAlGe", "space_group": "P3_212", "property": "Bader charges", "method": {"name": "r²SCAN, with Bader's analysis of the density", "program": "our DFT code", "known_error": "In our tests on over 100 crystals, our DFT code's and VASP's mean charges of an element differed by 0.01 e in the median, and by about 0.3 e at most, in perchlorates, where our DFT code's match a calculation with all the electrons."}, "notes": ["A Bader charge is not an oxidation state: in a salt it's usually smaller, and in an alloy it also counts how the atoms share the space.", "Our own script averages the atoms' charges, and gives any maximum of the density on a bond between two like atoms of a non-metal or metalloid to those atoms.", "Electrons between the atoms, as in an electride, count as an atom's unless the density has a maximum there.", "The values leave out spin–orbit coupling."], "structure": {"cell": {"a": 4.817, "c": 6.675}, "sites": [["W", "3a", 0.163, 0.837, "2/3"], ["Al", "3a", 0.5006, 0.4994, "2/3"], ["Ge", "3a", 0.827, 0.173, "2/3"]], "relaxed_in": "r²SCAN", "starting_structure": "a calculated one, made by putting other elements into a structure from the Materials Project or the Crystallography Open Database and relaxing it with the learned potential PET-OMat"}, "values": {"mean_charges_e": {"W": -0.89, "Al": 1.76, "Ge": -0.86}, "mean_basin_volumes_Å3": {"W": 20.9, "Al": 6.4, "Ge": 17.4}}, "ground_state": {"method": "r²SCAN", "program": "our DFT code", "energy_above_hull_meV_per_atom": 20, "magnetic_order": "none"}, "run_times": {"this_property": ["Our DFT code, r²SCAN single point with Bader charges (9 atoms, 648 k-points): 96 s on 4 vCPUs (Intel Xeon)."]}}